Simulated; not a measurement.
{"formula": "PrZnPO", "space_group": "R-3m", "property": "phonon spectrum", "method": {"name": "harmonic phonons by finite displacements in r²SCAN", "program": "Our DFT code for the forces and phonopy 4.13 for the interpolation, with our own scripts for the force constants and sums", "known_error": "In our tests of r²SCAN on insulators without moments, the highest optical frequency at Γ, without any longitudinal shift, was typically 1.3% from the measured one (91 crystals) and the entropy at 298 K 1.2% (62), with nine in ten within about 6 and 4%, but one soft polar mode was 30% too low."}, "notes": ["The force constants are from frozen waves at 8 distinct wavevectors, on a superlattice that is at least 16 Å across.", "The LO–TO splitting is from Born charges and ε∞ found by perturbation theory in our DFT code with r²SCAN.", "The optical frequencies at Γ are without the shift of the longitudinal modes.", "The sums over the modes are given whether or not the crystal survives to each temperature, and leave out anharmonicity and thermal expansion.", "The sums also lack the part of the 4f electrons that are held in the core.", "An instability between the calculated wavevectors could be missed, as could a weak one to a uniform strain.", "The Debye temperature is that of a Debye spectrum with the same mean frequency, and can lie far from the usual one, which rests on the sound waves.", "The dispersion's lines are in the reciprocal axes of the conventional cell, and run from Γ up to the wave that doubles the primitive cell. A point with * is interpolated, which is least sure for the lowest branches, and can make a real mode imaginary. At ζ = 0 the longitudinal modes have their shift for that direction.", "Wavevectors q are in the reciprocal axes of the conventional cell.", "Our tests of these vibrations against measurement had no crystal with a partly filled 4f shell in the core.", "The remaining notes are on the crystal's structure and ground state.", "Pr is calculated as trivalent, with its 4f electrons held in the core, so their moment and levels are left out. Its PAW file is pslibrary's, regenerated with an added f projector that was set by agreement with VASP.", "Pr's filled 4f level can really lie above the anions' bands, and narrow the gap greatly.", "The gap in r²SCAN is typically 20 to 30% too narrow, by our tests."], "caution": "The crystal's structure or ground state is in some doubt; see the notes after the results.", "structure": {"cell": {"a": 4.004, "c": 31.35}, "sites": [["Pr", "6c", 0, 0, 0.1182], ["Zn", "6c", 0, 0, 0.304], ["P", "6c", 0, 0, 0.3847], ["O", "6c", 0, 0, 0.195]], "relaxed_in": "r²SCAN", "starting_structure": "a calculated one from the Materials Project"}, "values": {"has_imaginary_modes": false, "highest_frequency_cm-1": 525, "optical_frequencies_at_gamma_cm-1": [76, 76, 87, 87, 111, 111, 132, 135, 182, 224, 268, 268, 278, 278, 318, 341, 341, 394, 394, 418, 430], "highest_longitudinal_frequency_at_gamma_cm-1": 525, "frequencies_at_zone_boundary_cm-1": {"q = (0, 0, 3/2)": [36, 36, 57, 57, 78, 93, 96, 96, 108, 108, 134, 192, 268, 268, 278, 278, 307, 315, 342, 342, 393, 393, 418, 525], "q = (0, 1/2, 1)": [84, 92, 93, 106, 112, 117, 124, 127, 155, 161, 191, 200, 252, 272, 284, 295, 305, 313, 322, 331, 341, 399, 456, 482], "q = (1/2, 0, 1/2)": [87, 88, 97, 103, 115, 118, 122, 126, 157, 159, 192, 196, 252, 270, 284, 295, 305, 319, 320, 329, 341, 399, 454, 484]}, "dispersion_cm-1": {"(ζ, 0, 0)": {"ζ = 0": [0, 0, 0, 76, 76, 87, 89, 111, 111, 132, 135, 182, 224, 268, 278, 278, 297, 318, 341, 394, 394, 418, 426, 430], "ζ = 3/8*": [80, 90, 93, 95, 114, 117, 122, 122, 151, 158, 179, 188, 243, 274, 281, 293, 309, 318, 320, 331, 355, 399, 455, 480], "ζ = 3/4": [66, 70, 87, 87, 104, 117, 118, 126, 128, 141, 155, 179, 226, 277, 284, 288, 309, 317, 323, 342, 373, 397, 457, 469], "ζ = 9/8*": [46, 49, 70, 71, 90, 98, 107, 111, 114, 124, 132, 185, 231, 270, 280, 282, 296, 314, 337, 376, 381, 395, 438, 481], "ζ = 3/2": [84, 92, 93, 106, 112, 117, 124, 127, 155, 161, 191, 200, 252, 272, 284, 295, 305, 313, 322, 331, 341, 399, 456, 482]}, "(ζ, ζ, 0)": {"ζ = 0": [0, 0, 0, 76, 76, 87, 89, 111, 111, 132, 135, 182, 224, 268, 278, 278, 297, 318, 341, 394, 394, 418, 426, 430], "ζ = 1/6*": [76, 81, 94, 102, 107, 112, 125, 126, 137, 140, 161, 178, 232, 278, 284, 294, 310, 319, 320, 335, 366, 399, 463, 463], "ζ = 1/4": [96, 99, 106, 112, 113, 119, 131, 139, 150, 160, 180, 181, 248, 267, 297, 303, 304, 316, 321, 322, 344, 408, 466, 469], "ζ = 1/3*": [103, 105, 106, 113, 114, 126, 138, 145, 157, 164, 181, 181, 259, 260, 294, 304, 304, 313, 321, 328, 335, 416, 467, 468], "ζ = 1/2": [84, 92, 93, 106, 112, 117, 124, 127, 155, 161, 191, 200, 252, 272, 284, 295, 305, 313, 322, 331, 341, 399, 456, 482]}, "(0, 0, ζ)": {"ζ = 0": [0, 0, 0, 76, 76, 87, 87, 111, 111, 132, 138, 182, 268, 268, 278, 278, 305, 318, 341, 341, 394, 394, 418, 525], "ζ = 3/8*": [11, 11, 22, 73, 73, 89, 89, 110, 110, 129, 136, 184, 268, 268, 278, 278, 305, 318, 341, 341, 394, 394, 418, 525], "ζ = 3/4*": [22, 22, 44, 67, 67, 92, 92, 110, 110, 120, 134, 188, 268, 268, 278, 278, 306, 317, 342, 342, 394, 394, 418, 525], "ζ = 9/8*": [32, 32, 61, 61, 64, 95, 95, 105, 109, 109, 134, 191, 268, 268, 278, 278, 307, 316, 342, 342, 393, 393, 418, 525], "ζ = 3/2": [36, 36, 57, 57, 78, 93, 96, 96, 108, 108, 134, 192, 268, 268, 278, 278, 307, 315, 342, 342, 393, 393, 418, 525]}}, "density_of_states": {"bin_width_cm-1": 40, "percent_of_modes": [0, 4, 22, 16, 8, 2, 7, 17, 10, 4, 2, 7, 1, 0]}, "mean_frequency_cm-1": 231, "mean_frequency_by_element_cm-1": {"Pr": 137, "Zn": 137, "P": 272, "O": 376}, "debye_temperature_of_the_mean_frequency_K": 442, "widest_gap_cm-1": 19, "branch_groups": [{"branches": 12, "range_cm-1": [0, 200], "kinetic_energy_percent": {"Pr": 48, "Zn": 44}}, {"branches": 12, "range_cm-1": [219, 525], "kinetic_energy_percent": {"O": 48, "P": 44}}], "zero_point_energy_meV_per_atom": 42.9, "vibrational_free_energy_meV_per_atom": {"50 K": 43, "100 K": 40, "200 K": 25, "298 K": 1, "600 K": -113, "1000 K": -324}, "vibrational_entropy_J_per_K_mol_atoms": {"50 K": 2.3, "100 K": 8.3, "200 K": 19.4, "298 K": 27.7, "600 K": 44.0, "1000 K": 56.5}, "isochoric_heat_capacity_J_per_K_mol_atoms": {"50 K": 5.3, "100 K": 12.2, "200 K": 19.4, "298 K": 22.1, "600 K": 24.2, "1000 K": 24.7}, "isochoric_specific_heat_at_298_K_J_per_g_K": 0.349, "mean_on_site_force_constant_N_per_m": {"Pr": 186, "Zn": 86, "P": 143, "O": 140}, "rms_displacement_along_one_axis_at_298_K_Å": {"Pr": 0.069, "Zn": 0.094, "P": 0.078, "O": 0.08}, "rms_displacement_along_one_axis_at_0_K_Å": {"Pr": 0.032, "Zn": 0.046, "P": 0.048, "O": 0.056}, "rms_displacement_by_axis_at_298_K_Å": {"Pr": {"c": 0.071, "perpendicular to c": 0.068}, "Zn": {"c": 0.098, "perpendicular to c": 0.092}, "P": {"c": 0.078, "perpendicular to c": 0.078}, "O": {"c": 0.079, "perpendicular to c": 0.081}}}, "ground_state": {"method": "r²SCAN", "program": "our DFT code", "energy_above_hull_meV_per_atom": 0, "magnetic_order_without_4f_moments": "none"}, "notes_on_the_results": {"notes": ["The zone's boundary is listed only where a wave doubles the cell. The softest mode there has 73% of its kinetic energy on Pr and 13% on Zn, and moves the atoms mostly perpendicular to c.", "The remaining notes are on the crystal's structure and ground state.", "Learned potentials relaxed some other structures of this formula and put them higher, and DFT didn't calculate them, so one may still be lower."]}, "run_times": {"this_property": ["Our DFT code, r²SCAN single point, 9 runs (8 atoms, 256 k-points): 11 to 32 s each on 4 vCPUs (AMD EPYC), summing to 4.0 min.", "Our DFT code, r²SCAN single point, 48 runs: from 15 s (16 atoms, 128 k-points) to 47 s (32 atoms, 64 k-points) on 16 vCPUs (AMD EPYC), summing to 25 min.", "Our DFT code, r²SCAN DFPT permittivity and Born charges with their ground state (8 atoms, 169 k-points, 784-point k-mesh for the field's response in a reduced basis, 1,568-point k-mesh for the sum of the electric susceptibility): 3.8 min on 16 vCPUs (AMD EPYC).", "phonopy, phonon spectrum and thermal properties from given force constants (8 atoms): 3 s on 4 vCPUs (Intel Xeon).", "phonopy, phonon density of states from given force constants (8 atoms): 2 s on 4 vCPUs (Intel Xeon).", "phonopy, phonon dispersion from given force constants (8 atoms): 1 s on 4 vCPUs (Intel Xeon).", "Together these used 8.0 vCPU-hours."]}}